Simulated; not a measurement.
{"formula": "Ni2Mn3Sb(PO4)6", "space_group": "P1", "property": "Mössbauer parameters", "of": {"nucleus": "121Sb"}, "method": {"name": "r²SCAN", "program": "dft", "known_error": "In our tests its isomer shifts missed 16 measured ones by 0.5 mm/s on average, and its quadrupole couplings missed 83 measured ones of various elements, three of them Sb's, by 10% in the median."}, "notes": ["The parameters are for atoms at rest. Velocities are for the γ ray of 37.13 keV. They are calculated without the U, on the structure and in the magnetic order that r²SCAN+U gave. The coupling is eQVzz, for the ground level's tabulated quadrupole moment Q of −543 mb (Stone, IAEA, INDC(NDS)-0833, 2021).", "The hyperfine field rests on the calculated magnetic order, leaves out its orbital and dipolar parts, and isn't given as a value. At Sb in Pd₂MnSb it was 15% too large (Phys. Rev. C 13, OSTI 7362589).", "The isomer shift is against InSb, from the density at the nucleus by a straight line that is fitted to the measured shifts of 16 sites. In our tests that line put InSb itself at +0.47 mm/s, and not at zero. How well it ranks similar crystals hasn't been tested.", "Spin–orbit coupling is left out, which can move the gradients at and beside Sb. In our tests it moved some heavy elements' by next to nothing, and Bi's in Bi₂Se₃ by over half.", "The gradients are those of the magnetic state, whose order, uneven filling of the orbitals or slight distortion can give a site a gradient or an asymmetry that the structure's symmetry forbids.", "Where the asymmetry is near 1, the signs and Vzz's axis say little.", "The remaining notes are on the crystal's structure and ground state.", "In our tests on oxides, the gap in r²SCAN with a U missed measured ones by 0.5 eV on average, and was about as often too wide as too narrow.", "r²SCAN+U can choose the wrong magnetic order, or give one to a crystal that really has none.", "With a U, an order of the d orbitals can distort a crystal far more than it really does."], "caution": "The crystal's structure or ground state is in some doubt; see the notes after the results.", "structure": {"cell": {"a": 8.34, "b": 8.443, "c": 8.522, "alpha": 60.37, "beta": 89.67, "gamma": 60.93}, "sites": [["Ni", "1a", 0, 0, 0], ["Ni", "1a", 0.4971, 0.0199, 0.4849], ["Mn", "1a", 0.3591, 0.7325, 0.6312], ["Mn", "1a", 0.6394, 0.3058, 0.3433], ["Mn", "1a", 0.8469, 0.7385, 0.1235], ["Sb", "1a", 0.1399, 0.3042, 0.8425], ["P", "1a", 0.0354, 0.2365, 0.2355], ["P", "1a", 0.2568, 0.5213, 0.441], ["P", "1a", 0.4469, 0.8169, 0.9333], ["P", "1a", 0.5499, 0.2183, 0.0387], ["P", "1a", 0.7443, 0.5294, 0.5218], ["P", "1a", 0.9534, 0.8161, 0.735], ["O", "1a", 0.0048, 0.5817, 0.8111], ["O", "1a", 0.048, 0.1972, 0.068], ["O", "1a", 0.1008, 0.7009, 0.2501], ["O", "1a", 0.1091, 0.8426, 0.6608], ["O", "1a", 0.1873, 0.396, 0.599], ["O", "1a", 0.2353, 0.075, 0.3788], ["O", "1a", 0.2385, 0.0015, 0.9167], ["O", "1a", 0.3282, 0.6223, 0.4996], ["O", "1a", 0.3842, 0.1916, 0.0014], ["O", "1a", 0.4171, 0.3329, 0.4301], ["O", "1a", 0.4241, 0.8599, 0.7323], ["O", "1a", 0.4752, 0.6072, 0.0879], ["O", "1a", 0.5171, 0.43, 0.8844], ["O", "1a", 0.5602, 0.1801, 0.2363], ["O", "1a", 0.5838, 0.7085, 0.5419], ["O", "1a", 0.5916, 0.8643, 0.9599], ["O", "1a", 0.6881, 0.4015, 0.4883], ["O", "1a", 0.7454, 0.0328, 0.055], ["O", "1a", 0.7554, 0.9696, 0.5891], ["O", "1a", 0.8191, 0.6413, 0.3738], ["O", "1a", 0.881, 0.1975, 0.301], ["O", "1a", 0.904, 0.3483, 0.7245], ["O", "1a", 0.9477, 0.8447, 0.9014], ["O", "1a", 0.9784, 0.4671, 0.1576]], "relaxed_in": "r²SCAN+U (U = 2.4 eV on Ni and 1.7 eV on Mn)", "starting_structure": "a calculated one from the Materials Project"}, "values": {"sites": {"Sb": {"isomer_shift_mm_per_s": 9.45, "quadrupole_coupling_mm_per_s": 0.97, "Vzz_1e21_V_per_m2": 2.22, "asymmetry": 0.98, "contact_hyperfine_field_T": null}}}, "ground_state": {"method": "r²SCAN+U", "program": "dft", "energy_above_hull_meV_per_atom": 55, "magnetic_order": "ferrimagnetic", "kind_of_order_is_decided_in_this_method": false}, "notes_on_the_results": {"notes": ["At Sb the asymmetry is so near 1 that the quadrupole coupling and Vzz have no sign.", "At Sb the calculation gives a contact hyperfine field of −10.5 T, counted as positive along the crystal's net spin moment.", "By Löwdin's projections, Sb's valence shell holds 0.93 s and 1.68 p electrons, of which the p orbital along the axis of Vzz holds 0.56 electrons, and the two across it 0.56 each on average. These counts move charge from anions to cations, so they compare only between sites with like neighbours, and to about 0.03 electron. In our tests an imbalance of under 0.2 electron followed the gradient poorly. In a few test crystals an s electron was worth about −19 mm/s of shift, and a p electron +1.", "The remaining notes are on the crystal's structure and ground state.", "The crystal's relaxation began in space group R3 with 36 atoms in the primitive cell, and didn't keep that symmetry.", "The magnetic order is undecided, since the lowest states are too close to rank with confidence.", "The gap depends on the order: in r²SCAN+U and on the same k-points, another state, with opposed spins and no net moment, has a gap that is 0.23 eV wider.", "The electrons with a U may settle in several states, and this is the lowest that a search found in this cell."]}, "run_times": {"this_property": ["r²SCAN single point, 3 runs (36 atoms, spin-polarised): from 80 s (3×3×3 k-mesh) to 5.4 min (5×5×5 k-mesh) on 16 vCPUs (AMD EPYC), summing to 11 min.", "r²SCAN single point with electric field gradients (36 atoms, 5×5×5 k-mesh, spin-polarised): 3.1 min on 16 vCPUs (AMD EPYC).", "Together these used 3.9 vCPU-hours."]}}